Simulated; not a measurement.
{"formula": "ScPdZn", "space_group": "P-62m", "property": "orbital make-up of the electronic states", "method": {"name": "r²SCAN, with Löwdin's projections of the states", "program": "our DFT code", "known_error": "In our tests on 61 crystals, our DFT code and VASP agreed within 0.05 eV on a centre and 1 point on a share nine times in ten, but another choice of orbitals often changes a share by 10 to 60% of itself, and typically moves a centre by 0.1 eV, or by 0.3 for an early metal's d and 0.7 for a metal's p."}, "notes": ["Our DFT code projects the states on free atoms' orbitals, made orthogonal by Löwdin's method, and our own script averages over energy, so counts and shares are approximate.", "A shell's centre is the mean energy of the middle 80% of its filled states, over all its element's atoms, and its marks are the means around their 10% and 90% points. Its count includes its share of the bonds, so a formally empty shell has one too.", "In our tests against measurement (in arXiv:1505.05245 and arXiv:2007.11150), r²SCAN put the d states of Zn and Cd 1.6 to 3.2 eV too high.", "Energies are from the Fermi level, and states are counted down to −12 eV, or −17 for Sc 3d and Zn 3d. A shell may have gaps between its marks, so its centre is a mean and needn't be a level. Weight in a distant band can pull a mark far out, and the centre too.", "Densities of states are of both spins, and are converged to about 5%, except beside narrow peaks and in dips. Those at the Fermi level are averaged over about 0.1 eV, so beside a steep edge they take in its tail.", "The rest of the states lies in shells that aren't named, such as most elements' outer s, or in no orbital, as between the atoms. Most metals' empty p shells aren't projected on, so their neighbours' counts and shares take in part of that weight.", "The d shell of Sc is wide enough to take in part of the neighbours' states, so its weight in the filled states and at the Fermi level can be too high."], "values": {"filled_shells": {"Sc 3d": {"electrons_per_atom": 1.9, "centre_eV": -2.14, "lower_mark_eV": -5.1, "upper_mark_eV": -0.2}, "Pd 4d": {"electrons_per_atom": 9.4, "centre_eV": -3.65, "lower_mark_eV": -4.8, "upper_mark_eV": -2.7}, "Zn 3d": {"electrons_per_atom": 10.0, "centre_eV": -7.32, "lower_mark_eV": -7.5, "upper_mark_eV": -7.1}}, "states_at_the_fermi_level_per_eV_per_atom": 0.77, "mean_states_per_eV_per_atom_in_ranges_from_the_fermi_level": {"−1.5 to 0 eV": 0.45, "−0.3 to 0 eV": 0.59, "0 to 0.3 eV": 0.79, "0 to 1.5 eV": 0.65}, "shares_at_the_fermi_level_percent": {"Sc 3d": 57, "Pd 4d": 6, "the rest": 37}, "states_at_the_fermi_level_per_eV_per_atom_of_its_element": {"Sc 3d": 1.3, "Pd 4d": 0.15, "Zn 3d": 0.01}}, "structure": {"cell": {"a": 7.182, "c": 3.451}, "sites": [["Sc", "3f", 0.3978, 0, 0], ["Pd", "1a", 0, 0, 0], ["Pd", "2d", "1/3", "2/3", 0.5], ["Zn", "3g", 0.7316, 0, 0.5]], "relaxed_in": "r²SCAN", "starting_structure": "a calculated one from the Alexandria database"}, "ground_state": {"method": "r²SCAN", "program": "our DFT code", "energy_above_hull_meV_per_atom": 30, "magnetic_order": "none"}, "notes_on_the_results": {"notes": ["Within 1.5 eV of the Fermi level the density of states, per eV and atom and averaged over about 0.1 eV, is highest (0.86) at +1.25 eV. It stays above half of that from +1.07 to +1.48 eV. Within 1.5 eV of the Fermi level it is lowest (0.28) at −0.90 eV.", "The remaining notes are on the crystal's structure and ground state.", "The crystal lies 30 meV per atom above another structure of this formula, one from the Materials Project in space group Cmcm."]}, "run_times": {"this_property": ["Our DFT code, r²SCAN single point with density of states (9 atoms, 360 k-points, 2,299-point k-mesh for the density of states): 36 s on 16 vCPUs (Intel Xeon)."]}}